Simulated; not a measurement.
{"material": "Ba₀.₅Sr₀.₅Zr₀.₇₅Sn₀.₂₅O₃/KSbO₃ on NdScO₃(001)", "family": "junctions of perovskite oxides", "design": {"substrate": "NdScO3", "face": "001", "first": "Ba0.5Sr0.5Zr0.75Sn0.25O3", "second": "KSbO3"}, "method": "PAW at 520 eV. Each layer is relaxed in r²SCAN as a strained bulk crystal. Its band edges are those of a dielectric-dependent hybrid, which is PBE0 with its share of exact exchange set once to the inverse of the layer's electronic permittivity in r²SCAN. r²SCAN adds the shifts from a finer k-mesh and from spin–orbit coupling. The potentials at the atoms of an r²SCAN superlattice line up the two layers, whose middles are held while the interfaces relax, and the barriers are the mean of its two interfaces'.", "check_against_measurements": {"summary": "The barrier for holes was compared with five measured junctions (Schafranek et al., 2011; Treske et al., 2015; Baniecki et al., 2017; Kim et al., 2019; Hoffmann et al., 2026), which are too few for a verdict. Two of the five are photoemission values that their authors think 0.3 and 0.4 eV too small, and two more junctions were left out since laboratories disagree. Its mean error was 0.58 eV in a value, more than the measured values' mean size of 0.34 eV, and 0.43 eV in a change between two junctions, which beats predicting no change (0.73 eV) only through one of the five. Two barriers calculated as 1.1 eV were measured as 0.16 and 0.30 eV, and one calculated as −0.54 eV as 0.15 eV. HSE06, which hadn't been chosen beforehand, did better on the same five, with 0.37 eV in a value and 0.16 eV in a change. The barrier for electrons did worse than predicting no change, with a mean error of 1.2 eV on six junctions, whose values were derived from valence offsets and gaps, or from tunnelling fits that their authors call underestimates (Kim et al., 2017 and 2019; Cho et al., 2021). Alloys and the gaps are unchecked.", "properties": {"barrier for holes": {"bar": "missed, with too few cases, an error in a change of 0.43 eV, against a bar of 0.35 and 0.73 for predicting no change, and an error in a value of 0.58 eV, against a bar of 0.17", "least_change_taken_as_resolved": "0.75 eV"}}, "failed": {"barrier for electrons": "an error in a change of 0.83 eV, against a bar of 0.13 and 0.27 for predicting no change"}}, "no_result": "A layer has next to no gap in r²SCAN, so it has no permittivity to set the hybrid by.", "run_times": ["r²SCAN relaxation of a strained layer in the DFT code, 4 runs (20 atoms): 24 to 61 s each on 16 vCPUs (AMD EPYC).", "r²SCAN bands and permittivity of a strained layer in the DFT code (20 atoms): 151 s on 16 vCPUs (AMD EPYC).", "r²SCAN bands and permittivity of a strained layer in the DFT code, with no result: 9 s on 16 vCPUs (AMD EPYC).", "r²SCAN relaxation of the superlattice (120 atoms): 303 s on 16 vCPUs (AMD EPYC)."]}